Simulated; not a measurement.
{"formula": "Mn2RuAl", "space_group": "F-43m", "property": "magnetic moments under pressure", "method": {"name": "r²SCAN, from cells of slightly less and more volume with the shape and atoms relaxed, at 0 K", "program": "dft", "known_error": "In our tests of r²SCAN on three strongly magnetic metals, the net moment's fall with pressure was within 12% of the measured one in two of them, but three times too small in YFe₂, and in 29 crystals whose d ln m/d ln V was 1 or more, another meta-GGA found no magnetic order in half, and typically differed by a factor of two in the rest."}, "notes": ["r²SCAN can give V, Cr or Mn moments that are too large, or that the real metal lacks, and may then make it far too soft. In one test, on ten metals in which a third or more of the atoms were of those elements and had at least 1 μB, three bulk moduli were 24 to 43% below the measured ones, and the rest within 18%.", "The remaining notes are on the crystal's structure and ground state.", "r²SCAN can give a metal moments that are too large, or that the real one lacks, and can choose the wrong order.", "r²SCAN's large moments on Mn made several metals' volumes over 5% too large in our tests."], "caution": "The crystal's structure or ground state is in some doubt; see the notes after the results.", "values": {"log_moment_slope_with_log_volume": 0.65, "hydrostatic_bulk_modulus_GPa": 146}, "structure": {"cell": {"a": 6.054}, "sites": [["Mn", "4a", 0, 0, 0], ["Mn", "4c", 0.25, 0.25, 0.25], ["Ru", "4b", 0.5, 0.5, 0.5], ["Al", "4d", 0.75, 0.75, 0.75]], "relaxed_in": "r²SCAN", "starting_structure": "a calculated one from the Alexandria database"}, "ground_state": {"method": "r²SCAN", "program": "dft", "energy_above_hull_meV_per_atom": 17, "magnetic_order": "antiferromagnetic"}, "notes_on_the_results": {"notes": ["With 2% less and more volume (steps of 0.02 in ln V), and the shape and atoms relaxed, in the same magnetic order, the pressure changes by +3.05 and −2.81 GPa, which is a bulk modulus of 146 GPa.", "The integral of the spin density's size, which is 2.08 μB per atom, changes by −1.33% when squeezed and by +1.26% when stretched, so d ln m/d ln V is 0.65.", "The remaining notes are on the crystal's structure and ground state.", "In its magnetic order, a distortion strains the crystal by up to 0.4% and shifts atoms by up to 0.07 Å, which is averaged out in the structure that is given."]}, "run_times": {"this_property": ["r²SCAN relaxation in a fixed cell, 5 runs (8 atoms, 864 k-points, spin-polarised): from 9 s to 24 s (both of those: 1 step) on 16 vCPUs, summing to 72 s."]}}